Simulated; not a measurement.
{"formula": "Ta3Nb3Ir2", "space_group": "Pmm2", "property": "electric field gradients and quadrupole couplings", "method": {"name": "r²SCAN", "program": "dft", "known_error": "These runs use's own PAW data, which differ from the ground state's."}, "notes": ["The gradients are for atoms at rest. Vzz is the tensor's principal value of largest size. A coupling is the size of eQVzz/h, for the isotope's tabulated quadrupole moment Q (Stone, IAEA, INDC(NDS)-0833, 2021). A site's number counts its element's sites in the structure's order.", "Spin–orbit coupling is left out, which can move the gradients at and beside Ta and Ir. In our tests it moved some heavy elements' by next to nothing, and Bi's in Bi₂Se₃ by over half."], "values": {"sites": {"Ta1": {"Vzz_1e21_V_per_m2": 15.9, "asymmetry": 0.36, "isotope": "181Ta", "quadrupole_coupling_size_MHz": 1222, "highest_NQR_line_MHz": 258}, "Ta2": {"Vzz_1e21_V_per_m2": 12.3, "asymmetry": 0.24, "isotope": "181Ta", "quadrupole_coupling_size_MHz": 943, "highest_NQR_line_MHz": 201}, "Nb1": {"Vzz_1e21_V_per_m2": 7.56, "asymmetry": 0.33, "isotope": "93Nb", "quadrupole_coupling_size_MHz": 58.5, "highest_NQR_line_MHz": 9.66}, "Nb2": {"Vzz_1e21_V_per_m2": 9.27, "asymmetry": 0.13, "isotope": "93Nb", "quadrupole_coupling_size_MHz": 71.7, "highest_NQR_line_MHz": 11.9}, "Ir1": {"Vzz_1e21_V_per_m2": -3.74, "asymmetry": 0.34, "Vzz_axis": "along a", "isotope": "191Ir", "quadrupole_coupling_size_MHz": 73.8, "highest_NQR_line_MHz": 37.6}, "Ir2": {"Vzz_1e21_V_per_m2": 3.65, "asymmetry": 0.28, "Vzz_axis": "along b", "isotope": "191Ir", "quadrupole_coupling_size_MHz": 72.0, "highest_NQR_line_MHz": 36.5}}}, "structure": {"cell": {"a": 5.119, "b": 5.17, "c": 5.146}, "sites": [["Ta", "1a", 0, 0, 0], ["Ta", "2h", 0.5, 0.2497, 0.2489], ["Nb", "1a", 0, 0, 0.4986], ["Nb", "2f", 0.2503, 0.5, 0.7495], ["Ir", "1b", 0, 0.5, 0.2475], ["Ir", "1c", 0.5, 0, 0.7511]], "relaxed_in": "r²SCAN", "starting_structure": "a calculated one from the Open Quantum Materials Database"}, "ground_state": {"method": "r²SCAN", "program": "dft", "energy_above_hull_meV_per_atom": 0, "magnetic_order": "none"}, "notes_on_the_results": {"notes": ["By Löwdin's projections in the DFT code, Ir1's d orbitals hold 7.79 electrons, and dxy + dx²−y² − (dxz + dyz)/2 − dz² is −0.01, with z along the axis of Vzz; Ir2's d orbitals hold 7.79 electrons, and dxy + dx²−y² − (dxz + dyz)/2 − dz² is 0.00, with z along the axis of Vzz. These counts move charge from anions to cations, so they compare only between sites with like neighbours, and to about 0.03 electron. A positive imbalance makes Vzz more positive, but uneven p orbitals, which aren't counted, often outweigh it.", "The gradient at Ir1 and Ir2 is less sure than the known error says.", "At Ta1, Ta2, Nb1 and Nb2, a coarser mesh of k-points may change the gradient by up to a quarter, or by 0.04 × 10²¹ V/m² where it is small."]}, "run_times": {"this_property": ["r²SCAN single point with electric field gradients (8 atoms, 2,904 k-points): 3.7 min on 4 vCPUs (Intel Xeon).", "r²SCAN single point with electric field gradients on a coarser k-mesh as a check (8 atoms, 1,400 k-points): 92 s on 4 vCPUs (Intel Xeon).", "r²SCAN single point (8 atoms, 640 k-points): 41 s on 4 vCPUs (AMD EPYC).", "Together these used 24 vCPU-minutes."]}}